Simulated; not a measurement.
{"formula": "Ba3MnSn2O9", "space_group": "P-3m1", "property": "orbital make-up of the electronic states", "method": {"name": "r²SCAN+U (U = 1.7 eV on Mn), with Löwdin's projections of the states", "program": "our DFT code", "known_error": "In our tests on eleven compounds of Cr to Ni, VASP's U, which acts on other orbitals than our DFT code's, gave the d states 1 to 9 points more of the valence edge, in one made the lowest empty state another band's, and moved the d states' centre up by up to 0.4 eV and the anion's p down by up to 0.6 in the five where those were compared, while another choice of orbitals often changes a share by 10 to 60% of itself."}, "notes": ["Our DFT code projects the states on free atoms' orbitals, made orthogonal by Löwdin's method, and our own script averages over energy, so counts and shares are approximate.", "A shell's centre is the mean energy of the middle 80% of its filled states, over all its element's atoms, and its marks are the means around their 10% and 90% points. Its count includes its share of the bonds, so a formally empty shell has one too.", "What a shell has below the lowest energy that is counted, as in the 2s bands of N, O and F, is left out, so its count can be short.", "Energies are from the valence-band top, and states are counted down to −12 eV, or −17 for Ba 5p and Sn 5s. A shell may have gaps between its marks, so its centre is a mean and needn't be a level. Weight in a distant band can pull a mark far out, and the centre too.", "The U lowers the filled states of the shell that it acts on and raises the empty ones, so these figures depend on its size.", "The shares of the highest filled and the lowest empty state are means over any states that are degenerate with them. Those within 0.3 eV can differ, since a flatter band nearby can outweigh that state.", "The rest of the states lies in shells that aren't named, such as most elements' outer s, or in no orbital, as between the atoms. Most metals' empty p shells aren't projected on, so their neighbours' counts and shares take in part of that weight.", "The empty d shell of Ba is projected on for the shares, and not for the counts.", "The d shell of Ba is wide enough to take in part of the neighbours' states, so its weight in the filled states can be too high.", "These states are calculated without spin–orbit coupling, which would split Ba 5p and Sn 5p.", "The remaining notes are on the crystal's structure and ground state.", "In our tests on oxides, the gap in r²SCAN with a U missed measured ones by 0.5 eV on average, and was about as often too wide as too narrow.", "r²SCAN+U can choose the wrong magnetic order, or give one to a crystal that really has none."], "values": {"filled_shells": {"Ba 5p": {"electrons_per_atom": 5.9, "centre_eV": -10.07, "lower_mark_eV": -10.4, "upper_mark_eV": -8.5}, "Mn 3d": {"electrons_per_atom": 4.8, "centre_eV": -3.84, "lower_mark_eV": -4.9, "upper_mark_eV": -1.1}, "Sn 5s": {"electrons_per_atom": 0.6, "centre_eV": -6.84, "lower_mark_eV": -7.9, "upper_mark_eV": -4.9}, "Sn 5p": {"electrons_per_atom": 0.9, "centre_eV": -4.11, "lower_mark_eV": -7.1, "upper_mark_eV": -1.6}, "O 2p": {"electrons_per_atom": 5.2, "centre_eV": -1.86, "lower_mark_eV": -5.1, "upper_mark_eV": -0.4}}, "shares_within_0.3_eV_of_the_valence_band_top_percent": {"O 2p": 96, "Ba 5d": 2, "the rest": 2}, "shares_within_0.3_eV_of_the_conduction_band_bottom_percent": {"Mn 3d": 50, "O 2p": 27, "Sn 5s": 9, "Sn 5p": 3, "the rest": 11}, "shares_of_the_highest_filled_state_percent": {"O 2p": 99, "the rest": 1}, "shares_of_the_lowest_empty_state_percent": {"Mn 3d": 53, "O 2p": 21, "Sn 5s": 11, "Sn 5p": 4, "the rest": 11}}, "structure": {"cell": {"a": 5.736, "c": 7.024}, "sites": [["Ba", "1a", 0, 0, 0], ["Ba", "2d", "1/3", "2/3", 0.337], ["Mn", "1b", 0, 0, 0.5], ["Sn", "2d", "1/3", "2/3", 0.8272], ["O", "3e", 0.5, 0, 0], ["O", "6i", 0.1606, 0.8394, 0.6597]], "relaxed_in": "r²SCAN+U (U = 1.7 eV on Mn)", "starting_structure": "a calculated one from the Alexandria database"}, "ground_state": {"method": "r²SCAN+U", "program": "our DFT code", "energy_above_hull_meV_per_atom": 49, "magnetic_order": "antiferromagnetic"}, "notes_on_the_results": {"notes": ["The highest energy at which Ba 5p holds most of the states is −9.76 eV, and the next band begins 1.45 eV above that."]}, "run_times": {"this_property": ["Our DFT code, r²SCAN+U single point with density of states, 2 runs (30 atoms, 60 k-points, 480-point k-mesh for the density of states, spin-polarised): 3.2 to 3.6 min each on 16 vCPUs (AMD EPYC).", "Of these, the runs added for the analysis of the shells (methods run: r²SCAN+U) used 51 vCPU-minutes.", "Of these, the runs added for the analysis of the band edges (methods run: r²SCAN+U) used 58 vCPU-minutes.", "A calculation may also rest on runs that weren't added for it."]}}